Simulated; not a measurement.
{"formula": "SrNi2F6", "space_group": "P-31m", "property": "band gap and magnetic moments under pressure", "method": {"name": "r²SCAN+U (U = 2.4 eV on Ni), from cells of slightly less and more volume with the shape and atoms relaxed, at 0 K", "program": "dft", "known_error": "In our tests of r²SCAN on nine mostly stiff crystals without moments, the gap's dE/d ln V was on average 1.0 eV from the measured one and its dE/dP 7 meV per GPa, though a soft crystal's error per GPa can be many times that, and those tests say nothing of a magnet's slopes."}, "notes": ["The remaining notes are on the crystal's structure and ground state.", "In our tests on five chlorides and bromides, the gap in r²SCAN with a U was up to 1.5 eV too narrow. We have tested no fluoride, whose gap may be several eV too narrow.", "r²SCAN+U can choose the wrong magnetic order, or give one to a crystal that really has none."], "caution": "Some of these results are doubtful; see the notes after them.", "structure": {"cell": {"a": 5.247, "c": 5.24}, "sites": [["Sr", "1a", 0, 0, 0], ["Ni", "2d", "1/3", "2/3", 0.5], ["F", "6k", 0.3637, 0, 0.2884]], "relaxed_in": "r²SCAN+U (U = 2.4 eV on Ni)", "starting_structure": "a calculated one from the Alexandria database"}, "values": {"gap_slope_with_pressure_meV_per_GPa": 6.3, "gap_slope_with_log_volume_eV": -0.49, "least_direct_gap_slope_with_log_volume_eV": -0.49, "log_moment_slope_with_log_volume": -0.01, "hydrostatic_bulk_modulus_GPa": 77.9}, "ground_state": {"method": "r²SCAN+U", "program": "dft", "energy_above_hull_meV_per_atom": 14, "band_gap_eV": 5.24, "magnetic_order": "ferromagnetic", "kind_of_order_is_decided_in_this_method": false}, "notes_on_the_results": {"notes": ["With 2% less and more volume (steps of 0.02 in ln V), and the shape and atoms relaxed, in the same magnetic order, the pressure changes by +1.63 and −1.49 GPa, which is a bulk modulus of 77.9 GPa. Each 1% of volume changes a by 0.25% and c by 0.50%.", "The r²SCAN+U gap changes by +10 meV when squeezed and by −10 meV when stretched, so dE/d ln V is −0.49 eV and dE/dP is 6.3 meV per GPa.", "The gap stays direct, so the least direct gap has nearly the same slope.", "The integral of the spin density's size, which is 0.45 μB per atom, changes by +0.02% when squeezed and by −0.02% when stretched, so d ln m/d ln V is −0.01. The net moment doesn't change.", "A slope of under 1 eV in the volume is within the method's error, so even its sign is unsure.", "The remaining notes are on the crystal's structure and ground state.", "The magnetic order is undecided, since the lowest states are too close to rank with confidence.", "The gap depends on the order: in r²SCAN+U and on the same k-points, another state, with opposed spins and no net moment, has a gap that is 0.07 eV wider."]}, "run_times": {"this_property": ["r²SCAN+U relaxation in a fixed cell, 5 runs (9 atoms, 7×7×7 k-mesh, spin-polarised): from 9 s (1 step) to 14 s (4 steps) on 16 vCPUs (AMD EPYC), summing to 58 s.", "r²SCAN+U single point with band energies, 3 runs (9 atoms, 7×7×7 k-mesh, bands at 44 k-points, spin-polarised): 13 to 15 s each on 4 vCPUs (AMD EPYC), summing to 42 s.", "Together these used 18 vCPU-minutes."]}}